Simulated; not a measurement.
{"formula": "AlI3", "space_group": "P2_1/c", "property": "relaxed structure and ground state", "method": {"name": "BLYP", "program": "dft", "in_general": "The crystal is relaxed with density functional theory in a plane-wave PAW code, using BLYP, a GGA functional, with spin. DFT starts from a learned potential's guess (PET-MAD or PET-OMat) where that lies near the starting structure, and from the starting structure too where the guess goes far. A few collinear magnetic orders are tried wherever a moment survives, and the relaxation keeps the starting symmetry unless such an order lowers it. All this is at 0 K, for perfectly ordered crystals, without zero-point energy, spin–orbit coupling, a Hubbard U or long-range dispersion forces.", "caveats": ["Spin–orbit coupling, which is left out, may narrow this gap. In our tests on 207 iodides, pooled over methods from PBE and r²SCAN to hybrids and G₀W₀, it took 0.2 eV off the gap in the median, and up to 0.5."]}, "caution": "Some of these results are doubtful; see the notes after them.", "structure": {"cell": {"a": 15.254, "b": 11.222, "c": 20.682, "beta": 111.93}, "sites": [["Al", "4e", 0.1314, 0.0054, 0.0333], ["I", "4e", 0.0004, 0.6335, 0.4365], ["I", "4e", 0.2135, 0.3635, 0.4751], ["I", "4e", 0.2277, 0.6182, 0.6365]], "relaxed_in": "BLYP", "starting_structure": "a measured one from the Crystallography Open Database", "before_relaxation": {"space_group": "P2_1/c", "cell": {"a": 9.591, "b": 6.069, "c": 11.902, "beta": 108.05}, "sites": [["Al", "4e", 0.1947, 0.0019, 0.0485], ["I", "4e", 0.0008, 0.7312, 0.3833], ["I", "4e", 0.3274, 0.2495, 0.4538], ["I", "4e", 0.3295, 0.7448, 0.7094]]}}, "values": {"volume_Å3_per_atom": 205.26, "density_g_per_cm3": 0.82, "formation_energy_eV_per_atom": -0.834, "band_gap_eV": 3.18, "least_direct_gap_eV": 3.18, "magnetic_order": "none"}, "measured": ["The calculation began from the structure of COD 8104000 (Zeitschrift für Kristallographie 219, 88, 2004)."], "notes_on_the_results": {"notes": ["Relaxed AlI₃: space group P2_1/c, 16 atoms in the primitive cell, 205.26 Å³ per atom, 0.82 g/cm³", "Neighbours: Al has 4 I (2 at 2.51 and 2 at 2.73 Å) [AlI₄ tetrahedron, angles 94 to 120°]. I1 has 2 Al at 2.73 Å (86° apart). I2 has 1 Al at 2.51 Å. I3 has 1 Al at 2.51 Å. The shortest Al–Al distance is 3.72 Å.", "The strongest bonds, judged by their lengths, form separate Al₂I₆ groups.", "DFT ends in this structure from a learned potential's guess, which lay near the starting structure.", "Formation energy: −0.834 eV per atom, from fcc Al (space group Fm-3m) and solid I₂ (space group Cmce).", "Magnetism: no moments survive from a start with parallel spins.", "Band gap (BLYP): 3.18 eV, direct, at Γ. Spin–orbit coupling, which is left out, may narrow this gap. In our tests on 207 iodides, pooled over methods from PBE and r²SCAN to hybrids and G₀W₀, it took 0.2 eV off the gap in the median, and up to 0.5."], "on_the_method": {"caveats": ["Its layers, chains or molecules are all but unbound in this functional, so its volume probably depends on where the relaxation stopped."]}}, "run_times": {"this_calculation": ["BLYP single point (16 atoms, 18 k-points, spin-polarised): 17 s on 4 vCPUs (AMD EPYC).", "BLYP relaxation (16 atoms, 18 k-points, 26 steps): 5.5 min on 4 vCPUs (AMD EPYC).", "BLYP relaxation, 2 runs (16 atoms, 2 steps): 7 s (4 k-points) and 13 s (12 k-points) on 16 vCPUs (AMD EPYC).", "BLYP single point with band energies, 2 runs (16 atoms, 4 k-points): 17 s (bands at 16 k-points) and 33 s (bands at 40 k-points) on 16 vCPUs (AMD EPYC).", "Together these used 42 vCPU-minutes."]}}